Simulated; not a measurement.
{"formula": "Ru0.75Fe0.25Al6", "space_group": "Cmcm", "property": "random alloy", "of": {"alloy": "Ru1-xFexAl6", "x": 0.25}, "method": {"name": "r²SCAN on a special quasirandom cell of 112 atoms, at 0 K and without the entropy of mixing", "program": "The DFT code, and icet 4.0 for the arrangement", "known_error": "We have no test on such alloys, and in our tests on eight alloys of two metals, the mixing energy missed the measured or fitted one by 17 meV per atom on average, and by 48 in Cu–Au."}, "notes": ["In our tests two codes' mixing energies differed by up to 1.3 meV per atom, which here would be 0.05 eV in the interaction parameter.", "Neither end member was found to have moments, and the cell was calculated without spin.", "The cell holds only 4 Fe atoms, so it is a rough stand-in for a random alloy.", "The distances are means over each shared site's 10 nearest atoms.", "The formation energy is relative to hcp Ru, ferromagnetic bcc Fe and fcc Al.", "Our list of phases has no other structure of this formula, so none was compared.", "r²SCAN puts the magnetic metals Cr, Fe and Co too low in energy beside many of their compounds, so one that has been made can seem unstable, most of all where that element is among its competing phases. In our tests, the formation energies of CoSb, Co₂P, Zr₂Co, HfCo₂, FeGe, FeSi and Cr₃Si lay about 0.1 to 0.2 eV per atom above measured ones, but those of Pt's alloys with Cr or Fe (CrPt₃, FePt, FePt₃ and Fe₃Pt) lay about as far below."], "structure": {"cell": {"a": 7.441, "b": 6.484, "c": 8.882}, "sites": [[{"Ru": 0.75, "Fe": 0.25}, "4c", 0, 0.0358, 0.25], ["Al", "8e", 0.1797, 0, 0], ["Al", "8f", 0, 0.3565, 0.0989], ["Al", "8g", 0.1809, 0.703, 0.25]], "relaxed_in": "r²SCAN", "starting_structure": "one between the relaxed RuAl6 and FeAl6, both begun in the structure of RuAl6, which is a calculated one from the Materials Project"}, "values": {"mixing_energy_meV_per_atom": 1.4, "interaction_parameter_eV_per_shared_site": 0.051, "formation_energy_eV_per_atom": -0.29, "density_g_per_cm3": 3.9, "volume_Å3_per_atom": 15.31, "volume_above_vegards_law_percent": 0.1, "mean_nearest_neighbour_distances_Å": {"Ru–Al": 2.58, "Fe–Al": 2.53}}, "ground_state": {"method": "r²SCAN", "program": "dft", "energy_above_hull_meV_per_atom": 3}, "notes_on_the_results": {"notes": ["By a learned potential, RuAl6 would distort in this structure and gain 2 meV per atom. Its energy and volume leave that out, while the alloy's cell was free to distort, so the mixing energy may be too low, and the departure from Vegard's law may be the distortion's.", "The mixing energy takes the end members on the cell's own k-points, and would be 1.3 meV per atom with them on their usual meshes. In our tests on small cells of metals, the k-points left errors of up to 4 meV per atom in the mixing energy.", "The structure is the supercell's average, in RuAl6's symmetry, and the atoms lie up to 0.07 Å from its sites. A learned potential took the relaxation's first steps, and DFT finished it."]}, "run_times": {"this_property": ["r²SCAN single point, 14 runs (14 atoms): from 6 s (144 k-points, light settings) to 27 s (144 k-points, spin-polarised, light settings) on 4 vCPUs, summing to 3.4 min.", "r²SCAN single point, 17 runs: from 7 s (14 atoms, 400 k-points) to 3.1 min (112 atoms, 4×4×4 k-mesh) on 16 vCPUs, summing to 5.5 min.", "r²SCAN relaxation, 9 runs: from 5 s (14 atoms, 192 k-points, 5 steps) to 3.1 min (112 atoms, 3×3×3 k-mesh, 7 steps) on 16 vCPUs (AMD EPYC), summing to 5.3 min.", "r²SCAN single point with band energies, 5 runs (14 atoms, 216 k-points): from 6 s (bands at 54 k-points) to 11 s (bands at 199 k-points) on 16 vCPUs, summing to 42 s.", "The learned potential PET-OMat, first guess at the structure, which DFT may not use (14 atoms): 8 s on 4 vCPUs (Intel Xeon).", "The learned potential PET-MAD, relaxations of the shaken end members, with the choice of their supercell, 2 runs (112 atoms): 60 to 65 s each on 4 vCPUs (Intel Xeon).", "HSE06 single point with band energies, 2 runs (14 atoms, bands at 12 k-points): 2.0 min (64 k-points) and 3.6 min (108 k-points) on 16 vCPUs.", "icet and the learned potential PET-MAD, search for a special quasirandom structure, and its relaxation to start DFT from (112 atoms): 70 s on 4 vCPUs (Intel Xeon).", "Together these used 5.0 vCPU-hours.", "Its runs, timed or not, include those on its pure end members."]}}